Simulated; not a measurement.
{"formula": "SrB5O7F3", "space_group": "Cmc2_1", "property": "spin–orbit splittings at the band edges", "method": {"name": "r²SCAN with spin–orbit coupling", "program": "dft", "known_error": "In our tests on 11 semiconductors with no atom heavier than tellurium, r²SCAN's split-off energies were typically 5% under the measured ones (in Carrier and Wei, arXiv:cond-mat/0403409), while its gaps are usually too narrow, and its spin splittings have had only one test against measurement (Sakano et al., arXiv:1205.3005)."}, "notes": ["The bands, and so the gap, were made self-consistent with spin–orbit coupling, with no atom moved.", "The remaining notes are on the crystal's structure and ground state.", "The gap in r²SCAN is typically 20 to 30% too narrow, by our tests."], "caution": "The crystal's structure or ground state is in some doubt; see the notes after the results.", "values": {"r²SCAN_gap_without_the_coupling_eV": 7.41, "r²SCAN_gap_with_the_coupling_eV": 7.41, "valence_top_at": "Γ", "conduction_bottom_at": "Γ", "valence_spin_splitting_meV": 0, "valence_spin_splitting_coefficient_α_eV_Å": "under 0.05", "conduction_spin_splitting_meV": 0, "conduction_spin_splitting_coefficient_α_eV_Å": "under 0.05"}, "structure": {"cell": {"a": 10.018, "b": 8.666, "c": 8.096}, "sites": [["Sr", "4a", 0, 0.2417, 0], ["B", "4a", 0, 0.1744, 0.3833], ["B", "8b", 0.1349, 0.3559, 0.5792], ["B", "8b", 0.2339, 0.2338, 0.3262], ["O", "4a", 0, 0.3082, 0.5037], ["O", "8b", 0.1145, 0.1765, 0.2761], ["O", "8b", 0.1493, 0.2881, 0.7417], ["O", "8b", 0.243, 0.3136, 0.471], ["F", "4a", 0, 0.0384, 0.481], ["F", "8b", 0.1316, 0.4806, 0.0928]], "relaxed_in": "r²SCAN", "starting_structure": "a calculated one from the Open Quantum Materials Database"}, "ground_state": {"method": "r²SCAN", "program": "dft", "energy_above_hull_meV_per_atom": 0, "magnetic_order": "none"}, "notes_on_the_results": {"notes": ["Without the coupling, neither edge is a threefold level that lies clear of the other bands, so no split-off energy is given.", "Spins at the valence edge: the band's two branches lie within 1 meV of each other. Near Γ they have no splitting that is linear in k, or one with a coefficient under 0.05 eV Å.", "Spins at the conduction edge: the band's two branches lie within 1 meV of each other. Near Γ they have no splitting that is linear in k, or one with a coefficient under 0.05 eV Å.", "The remaining notes are on the crystal's structure and ground state.", "The crystal's relaxation moved far from the starting structure."]}, "run_times": {"this_property": ["r²SCAN+SOC single point with band energies (32 atoms, 32 k-points, with a search for the band edges over many further k-points): 95 s on 16 vCPUs (AMD EPYC)."]}}